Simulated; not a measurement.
{"title": "The residual resistivity of amorphous ZrSi", "composition, at.%": {"Zr": 50.0, "Si": 50.0}, "the perfect crystal": "ZrSi (CrB type), Cmcm (63)", "series": ["The residual resistivity of amorphous Zr–Si", "The residual resistivity of ZrSi (CrB type) as it loses its order", "The residual resistivity of amorphous silicides"], "method": "The Kubo–Greenwood formula, summed by our own script on the levels and velocities of plane-wave PAW DFT in VASP 6.6.1, in r²SCAN, PBEsol and LDA, all on structures that PBEsol relaxed at 400 eV on 2×2×2 k-points. Each method has one self-consistent run on each cell, on 8 other inequivalent k-points, at 400 eV, with a Gaussian smearing of 0.1 eV and the PBE PAW datasets Si and Zr_sv. The runs have no spin, and no moments were tried. A periodic cell conducts perfectly by itself, so each one's conductivity, as a mean over directions, was summed with an added scattering rate η of 0.1 to 0.5 eV (a Lorentzian's half width), and fitted to 1/(ρ + aη) + cη. The result is the cells' mean ρ, and the extrapolation is our own. The atoms are at rest, so it leaves out phonons, as well as grain boundaries, surfaces, spin–orbit coupling and localisation beyond the cell.", "structures found by": "Three glasses of 140 atoms in a cube were quenched on the learned potential PET-MAD-XS, which has no spin, with every mass set to 40 u. Each random packing was held at 3200 K for 4 ps, cooled to 960 K at a fixed volume, in 20 ps, and then further at zero pressure. The learned potential PET-MAD relaxed its atoms, and PBEsol then relaxed those and its volume. That is a far faster quench than any real one, and a deposited film may be less dense, differently ordered, partly crystalline or of several phases.", "our tests": "We haven't tested the size of the glass's cell, or the speed of its quench.", "lab check": "This method missed its lab check on glasses. r²SCAN (or PBEsol, for one with moments) was off by a factor of 1.5 on average, where our limit for passing is 1.35, against the measured resistivities of 14 amorphous alloys of transition metals with Si, Al or N. It was too low for 12 of them, and sevenfold too low for the richest in Si. It also put two of Ti with Si in the wrong order, among three pairs that differ only in composition. All were of two elements, only one had N, and none had Cu, Ru, Rh, Ir, B, C, O or two transition metals.", "results": {"r²SCAN": {"the residual resistivity, in µΩ·cm": 203, "the same from each cell alone, µΩ·cm": [211, 192, 208], "the same from η of 0.2 to 0.6 eV, µΩ·cm": 204, "states at the Fermi level, per eV and atom": 0.49, "the perfect crystal's states there": 0.25, "energy over the perfect crystal, eV per atom": 0.348}, "PBEsol": {"the residual resistivity, in µΩ·cm": 199, "the same from each cell alone, µΩ·cm": [204, 191, 202], "the same from η of 0.2 to 0.6 eV, µΩ·cm": 199, "states at the Fermi level, per eV and atom": 0.54, "the perfect crystal's states there": 0.26, "energy over the perfect crystal, eV per atom": 0.337}, "LDA": {"the residual resistivity, in µΩ·cm": 199, "the same from each cell alone, µΩ·cm": [203, 192, 202], "the same from η of 0.2 to 0.6 eV, µΩ·cm": 199, "states at the Fermi level, per eV and atom": 0.54, "the perfect crystal's states there": 0.26, "energy over the perfect crystal, eV per atom": 0.34}}, "the methods' range, as % of their mean": 2, "each element's rough share of the states at the Fermi level within the atoms' spheres, in r²SCAN, %": {"Zr": 87, "Si": 13}, "the relaxed cells, in PBEsol": {"density, g/cm³": 5.51, "the perfect crystal's density, g/cm³": 5.74, "swelling over the perfect crystal with as many atoms, % by volume (unsure by 0.5 points or more)": 4.1, "shortest and typical distance from an atom of the first element to the nearest of the second, Å": {"Si–Si": [2.28, 2.45], "Si–Zr": [2.5, 2.66], "Zr–Zr": [2.78, 3.1]}}, "the first cell": {"vectors, Å": [[13.608, 0.0, 0.0], [0.0, 13.608, 0.0], [0.0, 0.0, 13.608]], "atoms, Å": [["Si", 4.89, 4.18, 2.54], ["Si", 12.23, 12.25, 4.63], ["Si", 8.26, 7.96, 4.83], ["Si", 4.67, 2.08, 6.68], ["Si", 3.82, 13.28, 13.09], ["Si", 13.49, 3.41, 3.29], ["Si", 1.49, 6.34, 3.82], ["Si", 7.5, 1.34, 12.9], ["Si", 1.64, 0.28, 7.11], ["Si", 0.23, 10.12, 10.88], ["Si", 1.28, 9.52, 5.75], ["Si", 11.76, 8.62, 12.19], ["Si", 0.8, 5.48, 0.64], ["Si", 12.65, 8.66, 2.75], ["Si", 12.04, 4.61, 4.94], ["Si", 10.55, 7.46, 3.5], ["Si", 4.45, 10.29, 11.05], ["Si", 1.48, 6.12, 11.85], ["Si", 6.78, 10.04, 10.78], ["Si", 7.0, 9.27, 8.49], ["Si", 6.24, 0.16, 9.63], ["Si", 3.91, 13.53, 3.47], ["Si", 5.44, 6.52, 6.82], ["Si", 2.99, 2.97, 10.11], ["Si", 7.5, 11.37, 0.53], ["Si", 3.61, 9.81, 7.11], ["Si", 10.14, 12.32, 11.19], ["Si", 6.05, 5.59, 8.99], ["Si", 4.74, 7.55, 11.98], ["Si", 8.94, 8.92, 9.84], ["Si", 12.66, 3.21, 11.5], ["Si", 3.45, 10.3, 4.66], ["Si", 11.6, 0.01, 9.55], ["Si", 2.3, 6.82, 9.56], ["Si", 7.14, 3.32, 11.63], ["Si", 8.4, 2.59, 8.26], ["Si", 13.42, 12.61, 11.2], ["Si", 7.1, 11.65, 6.72], ["Si", 9.34, 4.54, 7.4], ["Si", 10.57, 1.61, 0.96], ["Si", 5.85, 11.07, 4.23], ["Si", 10.49, 7.26, 9.05], ["Si", 2.86, 9.25, 0.7], ["Si", 1.13, 10.82, 13.29], ["Si", 4.23, 4.07, 0.13], ["Si", 3.79, 6.4, 3.04], ["Si", 11.96, 13.27, 0.88], ["Si", 9.74, 0.55, 7.93], ["Si", 1.11, 2.0, 1.68], ["Si", 2.5, 1.02, 11.52], ["Si", 8.45, 1.32, 4.43], ["Si", 0.88, 6.46, 7.67], ["Si", 8.34, 1.39, 1.97], ["Si", 5.67, 11.18, 1.96], ["Si", 7.85, 5.35, 12.82], ["Si", 8.1, 10.46, 4.86], ["Si", 2.66, 11.85, 8.07], ["Si", 7.78, 3.79, 3.83], ["Si", 10.57, 7.88, 6.03], ["Si", 8.06, 7.81, 0.02], ["Si", 10.95, 11.85, 7.94], ["Si", 10.69, 5.3, 0.74], ["Si", 12.43, 8.2, 7.85], ["Si", 10.56, 12.65, 2.91], ["Si", 9.9, 10.85, 1.37], ["Si", 13.24, 2.97, 7.66], ["Si", 11.41, 5.06, 10.31], ["Si", 1.49, 13.48, 2.66], ["Si", 3.81, 3.93, 5.25], ["Si", 13.06, 2.38, 5.34], ["Zr", 8.61, 6.0, 2.13], ["Zr", 5.94, 9.12, 6.03], ["Zr", 12.58, 0.85, 3.19], ["Zr", 8.13, 6.97, 7.47], ["Zr", 10.65, 8.26, 0.96], ["Zr", 6.24, 6.11, 4.24], ["Zr", 1.33, 9.25, 8.46], ["Zr", 10.3, 3.38, 2.84], ["Zr", 2.25, 4.25, 2.46], ["Zr", 4.97, 1.9, 12.0], ["Zr", 6.88, 3.44, 1.0], ["Zr", 10.33, 2.51, 5.98], ["Zr", 12.43, 0.33, 6.84], ["Zr", 12.37, 10.29, 6.32], ["Zr", 11.36, 9.98, 9.82], ["Zr", 4.71, 8.82, 2.79], ["Zr", 5.84, 6.41, 0.78], ["Zr", 1.66, 8.9, 3.15], ["Zr", 6.22, 12.38, 11.91], ["Zr", 5.99, 0.12, 1.11], ["Zr", 3.65, 1.7, 1.45], ["Zr", 3.05, 7.37, 5.81], ["Zr", 8.66, 1.07, 10.51], ["Zr", 3.09, 11.71, 1.56], ["Zr", 12.65, 5.91, 2.58], ["Zr", 0.1, 11.96, 8.59], ["Zr", 2.08, 1.75, 4.65], ["Zr", 11.65, 0.82, 12.09], ["Zr", 3.1, 6.68, 0.38], ["Zr", 9.88, 3.45, 12.49], ["Zr", 9.63, 12.65, 5.7], ["Zr", 0.27, 8.27, 0.21], ["Zr", 7.08, 7.34, 10.97], ["Zr", 3.56, 4.75, 7.92], ["Zr", 6.77, 4.05, 6.59], ["Zr", 13.22, 11.27, 2.18], ["Zr", 0.46, 1.28, 9.78], ["Zr", 9.28, 9.82, 7.19], ["Zr", 3.7, 0.63, 8.9], ["Zr", 11.07, 2.67, 9.19], ["Zr", 13.13, 7.33, 10.22], ["Zr", 10.51, 10.06, 3.94], ["Zr", 12.5, 5.79, 12.6], ["Zr", 13.14, 7.37, 5.34], ["Zr", 8.36, 11.83, 9.23], ["Zr", 0.91, 13.58, 13.49], ["Zr", 5.64, 2.03, 4.06], ["Zr", 1.71, 3.41, 12.67], ["Zr", 9.27, 13.15, 13.59], ["Zr", 4.4, 12.67, 5.97], ["Zr", 7.9, 12.5, 3.12], ["Zr", 12.65, 3.24, 0.7], ["Zr", 1.06, 4.55, 5.74], ["Zr", 4.65, 8.05, 9.08], ["Zr", 0.65, 4.5, 9.67], ["Zr", 1.34, 12.12, 5.0], ["Zr", 9.59, 5.5, 5.01], ["Zr", 5.66, 9.5, 13.4], ["Zr", 8.54, 4.77, 9.9], ["Zr", 2.48, 12.01, 10.96], ["Zr", 11.82, 5.46, 7.55], ["Zr", 7.03, 0.69, 6.99], ["Zr", 4.07, 5.22, 11.1], ["Zr", 2.41, 8.74, 11.58], ["Zr", 5.8, 2.87, 9.25], ["Zr", 9.89, 6.83, 11.76], ["Zr", 5.26, 11.37, 8.73], ["Zr", 7.73, 9.18, 2.34], ["Zr", 11.94, 11.14, 12.96], ["Zr", 9.03, 10.02, 12.33]]}, "run_times": ["melting and quenching, on the learned potential PET-MAD-XS, 3 runs (140 atoms): 711 to 1,063 s each on 4 vCPUs (AMD EPYC, Intel Xeon).", "relaxations with the learned potential PET-MAD, and not DFT, 4 runs (140 to 192 atoms): 19 to 30 s each on 4 vCPUs (AMD EPYC, Intel Xeon).", "PBEsol relaxation, in VASP, 6 runs (140 to 192 atoms): 255 to 3,212 s each on 32 vCPUs (AMD EPYC, Intel Xeon).", "r²SCAN single point with optical matrix elements, in VASP, 6 runs (140 to 192 atoms): 1,403 to 2,361 s each on 32 vCPUs (AMD EPYC, Intel Xeon).", "PBEsol single point with optical matrix elements, in VASP, 6 runs (140 to 192 atoms): 942 to 2,041 s each on 32 vCPUs (AMD EPYC, Intel Xeon).", "LDA single point with optical matrix elements, in VASP, 6 runs (140 to 192 atoms): 684 to 1,947 s each on 32 vCPUs (AMD EPYC, Intel Xeon)."]}